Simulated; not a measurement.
{"formula": "Zr3PbO", "space_group": "Cmcm", "property": "Bader charges", "method": {"name": "r²SCAN, with Bader's analysis of the density", "program": "our DFT code", "known_error": "In our tests on over 100 crystals, our DFT code's and VASP's mean charges of an element differed by 0.01 e in the median, and by about 0.3 e at most, in perchlorates, where our DFT code's match a calculation with all the electrons."}, "notes": ["A Bader charge is not an oxidation state: in a salt it's usually smaller, and in an alloy it also counts how the atoms share the space.", "Our own script averages the atoms' charges, and gives any maximum of the density on a bond between two like atoms of a non-metal or metalloid to those atoms.", "Electrons between the atoms, as in an electride, count as an atom's unless the density has a maximum there.", "The values leave out spin–orbit coupling."], "structure": {"cell": {"a": 3.583, "b": 11.523, "c": 9.04}, "sites": [["Zr", "4c", 0, 0.0422, 0.25], ["Zr", "8f", 0, 0.3748, 0.0385], ["Pb", "4c", 0, 0.7514, 0.25], ["O", "4a", 0, 0, 0]], "relaxed_in": "r²SCAN", "starting_structure": "a calculated one from the Open Quantum Materials Database"}, "values": {"mean_charges_e": {"Zr": 1.07, "Pb": -1.7, "O": -1.5}, "mean_basin_volumes_Å3": {"Zr": 17.4, "Pb": 30.1, "O": 11.1}}, "ground_state": {"method": "r²SCAN", "program": "our DFT code", "energy_above_hull_meV_per_atom": 120, "magnetic_order": "none"}, "run_times": {"this_property": ["Our DFT code, r²SCAN single point with Bader charges (10 atoms, 576 k-points): 40 s on 4 vCPUs (AMD EPYC)."]}}